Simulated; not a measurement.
{"material": "amorphous W₆₅Al₁₉Ni₁₆", "nominal_atomic_percent": {"Al": 19.0, "Ni": 16.0, "W": 65.0}, "how_its_cells_were_made": "The learned potential PET-MAD-S 1.6 cooled 6 melts of about 100 atoms (starting temperature 3000 to 3300 K) at 33 to 100 K/ps, with its pressure corrected to DFT's, to 45% of their starting temperature, and then to 300 K in a few ps. VASP, in r²SCAN at one k-point, without spin, then relaxed each glass's atoms and volume at 0 K. So fast a quench leaves more disorder than a real glass has, and the composition may really crystallise or unmix.", "cell": "Number 6 of 6. One cell's values scatter about the glass's.", "atoms_in_the_cell": {"Al": 20, "Ni": 16, "W": 67}, "structure": {"method": "A learned potential's quench, relaxed in r²SCAN by VASP.", "cubic_cell_side_angstrom": 11.577, "positions_angstrom": {"Al": [[6.25, 9.94, 7.54], [3.07, 6.76, 2.4], [6.48, 2.76, 2.45], [10.29, 0.96, 1.02], [4.43, 3.11, 10.14], [1.05, 10.75, 0.52], [3.71, 9.47, 8.17], [11.14, 0.16, 5.56], [3.16, 7.31, 6.66], [11.56, 3.03, 6.6], [3.45, 11.13, 4.4], [7.07, 4.19, 10.96], [1.32, 1.94, 1.59], [9.19, 2.45, 2.92], [11.22, 9.38, 4.03], [1.27, 5.97, 9.96], [1.23, 10.19, 9.27], [1.99, 1.22, 6.05], [9.57, 1.76, 9.98], [3.5, 9.84, 10.7]], "Ni": [[2.45, 6.1, 4.7], [4.37, 9.26, 5.76], [8.6, 3.88, 8.95], [9.55, 3.48, 5.08], [5.5, 6.07, 10.42], [9.99, 0.18, 3.46], [8.33, 2.38, 0.58], [0.43, 6.94, 3.42], [2.45, 8.0, 0.34], [7.82, 1.68, 4.72], [3.3, 5.65, 0.17], [9.13, 5.71, 4.11], [6.07, 4.5, 8.61], [0.8, 8.81, 1.93], [2.79, 2.03, 3.65], [1.51, 8.01, 8.46]], "W": [[1.71, 4.36, 2.78], [1.96, 3.06, 8.47], [5.37, 9.38, 3.1], [8.71, 10.66, 6.11], [0.53, 7.7, 6.02], [6.89, 4.47, 4.18], [5.6, 5.38, 1.64], [1.12, 5.43, 7.34], [3.85, 3.03, 1.27], [0.66, 1.36, 10.58], [1.11, 11.44, 3.28], [4.99, 6.98, 4.37], [10.06, 5.9, 11.14], [6.98, 2.07, 9.31], [3.61, 5.16, 8.49], [3.23, 0.72, 11.54], [9.27, 1.94, 7.14], [2.45, 3.75, 5.7], [11.04, 3.87, 9.14], [5.95, 1.66, 0.19], [7.32, 6.18, 6.04], [5.49, 10.69, 0.51], [7.3, 7.11, 3.04], [3.61, 7.43, 9.78], [1.71, 10.18, 6.43], [7.57, 9.16, 1.22], [0.72, 6.27, 0.98], [9.86, 7.43, 1.9], [4.35, 0.02, 6.79], [10.73, 4.67, 2.54], [2.82, 0.57, 8.8], [7.24, 3.54, 6.68], [10.7, 6.95, 8.61], [6.82, 8.64, 5.4], [8.31, 8.35, 7.73], [0.24, 2.44, 4.01], [5.02, 7.94, 0.79], [0.02, 8.33, 10.9], [7.52, 6.73, 0.18], [10.58, 10.88, 10.39], [6.34, 8.89, 10.07], [3.14, 9.96, 1.87], [4.19, 4.32, 3.58], [6.81, 0.93, 7.01], [8.52, 9.64, 3.65], [2.33, 8.68, 4.22], [7.89, 6.23, 9.11], [4.47, 2.54, 7.53], [9.05, 8.62, 10.48], [7.52, 0.15, 2.31], [7.98, 11.4, 11.22], [6.22, 11.18, 4.8], [10.75, 9.47, 7.71], [1.91, 3.65, 11.16], [9.56, 7.78, 5.35], [5.56, 7.18, 7.89], [4.84, 4.96, 6.12], [8.43, 11.03, 8.72], [10.12, 10.0, 1.41], [11.52, 0.78, 8.12], [8.32, 4.76, 1.75], [10.87, 3.53, 0.22], [5.11, 2.14, 4.93], [9.69, 5.3, 6.92], [5.36, 0.03, 9.47], [4.76, 0.74, 2.51], [0.02, 5.13, 4.98]]}}, "density": {"method": "The volume that VASP's r²SCAN gave after the learned potential's quench.", "known_error": "Against 31 measured amorphous metals it was 3% high on average, and its root-mean-square error in a change was 9%.", "g_per_cm3": 14.8}, "resistivity": {"method": "Calculated by the Kubo–Greenwood formula, in r²SCAN without spin, by our plane-wave PAW DFT code, at 500 eV on a shifted 3×3×3 mesh. The formula's delta function is broadened to a half-width of 0.1 eV at 1/e of its height. The conductivity is averaged over the axes. The structure is VASP's relaxed one, with no thermal motion, so the temperature enters only by the Fermi function. Spin–orbit coupling, localisation beyond the cell, and a real sample's impurities, voids and surfaces are left out.", "known_error": "It narrowly missed our bar on 93 measured amorphous metals with under 40% of Mn, Fe and Co. It was about 10% low on average, and the root-mean-square error of the logarithm was 26% (32% among films), against 53% for one constant. By a split made afterwards, the 71 that are based on transition metals give 21% against 28%, with 83% of clearly different pairs in the right order, where our bar is 85%. All ten that measure over 300 µΩ cm came out at 0.4 to 0.7 of that. Only one of the 93 held nitrogen, and none was a boride or phosphide of an early transition metal.", "cautions": ["Some of these results are doubtful; see the notes after them."], "at_300_k_microohm_cm": 171.0, "at_other_broadenings_microohm_cm": {"0.05 eV": 186.0, "0.2 eV": 157.0, "0.4 eV": 153.0}, "notes_on_the_results": {"cautions": ["In this cell, Bragg reflections are stronger than in most of our glasses, and such partial order can lower the resistivity.", "In this cell, the program found no broadening at which the conductivity is level at 300 K.", "Among the checked alloys that were calculated at 100 to 200 µΩ cm, one constant did as well as this method (22%), so a small difference from another such alloy may not be real."]}}, "density_of_states": {"method": "Our sums over the same levels, in r²SCAN without spin, by our plane-wave PAW DFT code, each broadened by exp(−x²/s²) with s = 0.15 eV, and counting both spins.", "known_error": "It wasn't checked against measurements. A measured Sommerfeld coefficient is larger than the bare one, by the electrons' coupling to vibrations and spins.", "at_the_fermi_level_per_ev_and_atom": 0.64}, "run_times": ["r²SCAN ground state and Kubo–Greenwood sums in our DFT code (103 atoms): 184 s on 16 vCPUs (AMD EPYC)."]}